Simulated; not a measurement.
{"formula": "K2MnBr4Cl2", "space_group": "I4/mmm", "property": "effective masses", "method": {"name": "r²SCAN+U+rVV10 without spin–orbit coupling or phonons, as the bare bands' conductivity masses, averaged over each edge's carriers at 300 K", "program": "The DFT code and BoltzTraP2 26.3.1", "known_error": "We have no test on magnets, whose masses depend strongly on the functional and the U."}, "notes": ["A carrier's mass is the harmonic mean over directions.", "The distance to the next band is the least at one k-point, among the states within 0.1 eV of the edge.", "The masses are averaged over magnetic domains.", "The moments are held in their order, which a real crystal may have lost at 300 K. Another order, even of nearly the same energy, can halve or double a heavy mass.", "Values are capped at 50 mₑ. A heavier mass is only rough, and the interpolation's noise can make it far too light.", "These masses can depend strongly on the U, and with the same U two codes differed by a quarter in one of our tests. Real carriers in such a crystal may hop as small polarons, which are left out.", "The remaining notes are on the crystal's structure and ground state.", "In our tests on five chlorides and bromides, the gap in r²SCAN with a U was up to 1.5 eV too narrow.", "r²SCAN+U+rVV10 can choose the wrong magnetic order, or give one to a crystal that really has none."], "caution": "Some of these results are doubtful; see the notes after them.", "values": {"electron_mass_mₑ": 0.91, "electron_masses_by_direction_mₑ": {"in the ab plane": 0.95, "along c": 0.84}, "electron_density_of_states_mass_mₑ": 0.86, "effective_density_of_conduction_states_at_300_K_per_cm3": 2e+19, "distance_to_the_next_conduction_band_of_its_spin_eV": 0.3, "hole_mass_mₑ": 1.0, "hole_masses_by_direction_mₑ": {"in the ab plane": 0.7, "along c": "over 50"}, "hole_density_of_states_mass_mₑ": 2.2, "effective_density_of_valence_states_at_300_K_per_cm3": 8.2e+19, "distance_to_the_next_valence_band_of_its_spin_eV": 0.21}, "structure": {"cell": {"a": 7.135, "c": 9.785}, "sites": [["K", "4d", 0, 0.5, 0.25], ["Mn", "2a", 0, 0, 0], ["Br", "8h", 0.2449, 0.2449, 0], ["Cl", "4e", 0, 0, 0.2331]], "relaxed_in": "r²SCAN+U+rVV10 (U = 1.7 eV on Mn)", "starting_structure": "a calculated one from the Alexandria database"}, "ground_state": {"method": "r²SCAN+U+rVV10", "program": "dft", "energy_above_hull_meV_per_atom": 62, "magnetic_order": "antiferromagnetic"}, "notes_on_the_results": {"notes": ["Holes: 0.70 mₑ in the ab plane and 55 along c, with a harmonic mean of 1.04. Their density-of-states mass, with all bands and valleys, is 2.20 mₑ. At the edge's own wavevector, the next band of its spin lies 0.31 eV lower. Among the states within 0.1 eV of the edge, that vertical distance falls to about 0.21 eV.", "The gap of these bands, 0.36 eV, is well under HSE06's, 1.09, but HSE06 can overstate the gaps of such compounds, so either may be the nearer.", "The real crystal may be a metal, without these band edges.", "The magnetic cell is twice as large as the crystal's primitive cell. That folds the bands, so the next band can be the same one, brought from another wavevector."]}, "run_times": {"this_property": ["r²SCAN+U+rVV10 single point with band energies, 5 runs (18 atoms, 192 k-points, spin-polarised): from 37 s (bands at 26 k-points) to 85 s (bands at 320 k-points) on 16 vCPUs (Intel Xeon), summing to 5.3 min.", "BoltzTraP2, band interpolation and Boltzmann transport (18 atoms, 16 bands, 404 irreducible k-points): 6 s on 4 vCPUs (AMD EPYC).", "Together these used 86 vCPU-minutes."]}}